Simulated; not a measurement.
{"formula": "Cs2PtH6", "space_group": "Fm-3m", "property": "dielectric response", "method": {"name": "r²SCAN perturbation theory, at 0 K", "program": "dft", "known_error": "In our tests against measurements, in r²SCAN, electronic permittivities under 5, in transition metals' compounds, were typically 10% off (4 crystals), and static ones under 20 were 4% off (85, mostly measured at room temperature)."}, "notes": ["The indices and the reflectance, at normal incidence, hold well below the gap and above the vibrations, and the polarisability is by Clausius and Mossotti's relation.", "Tensors have x along a and y in the plane of a and b, and a Born tensor is that of the atom at its site's listed position, with a row for each direction of the field.", "The listed frequencies are harmonic, at Γ and transverse, with each degenerate set given once. Stability away from Γ wasn't calculated.", "The values leave out spin–orbit coupling.", "The remaining notes are on the crystal's structure and ground state.", "The gap in r²SCAN is typically 20 to 30% too narrow, by our tests.", "With spin–orbit coupling a gap in r²SCAN is usually too narrow, so it needn't be nearer the real one than the gap without."], "structure": {"cell": {"a": 8.978}, "sites": [["Cs", "8c", 0.25, 0.25, 0.25], ["Pt", "4a", 0, 0, 0], ["H", "24e", 0.1828, 0, 0]], "relaxed_in": "r²SCAN", "starting_structure": "a calculated one from the Materials Project"}, "values": {"static_permittivity": 5.36, "electronic_permittivity": 2.64, "ionic_permittivity": 2.72, "refractive_index": 1.62, "principal_refractive_indices": [1.624, 1.624, 1.624], "birefringence": 0.0, "reflectance_below_the_gap": 0.057, "electronic_polarisability_Å3_per_formula_unit": 15.2, "static_permittivity_tensor": [[5.36, 0, 0], [0, 5.36, 0], [0, 0, 5.36]], "electronic_permittivity_tensor": [[2.64, 0, 0], [0, 2.64, 0], [0, 0, 2.64]], "born_charges_e": [{"site": "Cs", "mean": 1.18}, {"site": "Pt", "mean": -0.5}, {"site": "H", "mean": -0.31, "tensor": [[-1.03, 0, 0], [0, 0.04, 0], [0, 0, 0.04]]}], "infrared_active_frequencies_cm-1": [74, 877, 1709], "permittivity_that_each_adds": [2.52, 0.01, 0.19], "other_optical_frequencies_cm-1": [58, 342, 797, 828, 2119, 2125], "highest_polar_longitudinal_frequency_cm-1": 1770}, "ground_state": {"method": "r²SCAN", "program": "dft", "energy_above_hull_meV_per_atom": 0, "magnetic_order": "none"}, "notes_on_the_results": {"notes": ["Of the 2.72 that the ions add to the mean permittivity, 2.52 comes from the vibration at 74 cm⁻¹ (kinetic energy 56% Pt and 43% Cs). The polar vibrations' mean frequency, weighted by what each adds and taken over inverse squares, is 76 cm⁻¹.", "The lowest optical vibration's kinetic energy is 100% Cs, and the highest one's 100% H.", "The structure's symmetry forbids piezoelectricity."]}, "run_times": {"this_property": ["r²SCAN DFPT Γ-point phonons, permittivity and Born charges with their ground state (9 atoms, 4×4×4 k-mesh, further k-points of its own for the field's response): 18 s on 4 vCPUs (Intel Xeon)."]}}